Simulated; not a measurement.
{"formula": "Sr2Sn", "space_group": "Pnma", "property": "surface energy and band edges", "of": {"face": "(1 0 1)", "termination": "Sn, with Sr at 0.08 Å beneath it as cut"}, "method": {"name": "r²SCAN on a slab, with HSE06 for the band edges that are marked so", "program": "dft", "known_error": "In our tests on ten faces, ionisation energies were on average 0.4 eV off in HSE06 and 0.8 in r²SCAN, and up to 1.1 and 1.7 too low (MgO), and seven faces' affinities 0.3 and 0.4 eV off on average, and up to 0.9 and 1.2; the surface energy is untested."}, "notes": ["The band edges are the crystal's own, and leave out the face's states in the gap.", "The cut breaks 11.3 Sr–Sn (3.33 to 3.62 Å) and 11.3 Sr–Sr (3.99 to 4.47 Å) bonds per nm², for the two new faces together.", "The Sr–Sr pairs were taken for bonds by their distances alone. Here those atoms are at most weakly bonded to each other, so those pairs are better read as contacts.", "The slab is bare and stoichiometric. A learned potential (PET-OMat) chose its cut and starting positions, from which r²SCAN relaxed it, with its middle held. A reconstruction may have been missed.", "The values leave out spin–orbit coupling."], "caution": "The crystal's structure or ground state is in some doubt; see the notes after the results.", "structure": {"cell": {"a": 8.462, "b": 5.377, "c": 10.102}, "sites": [["Sr", "4c", 0.0205, 0.25, 0.1793], ["Sr", "4c", 0.1544, 0.25, 0.5745], ["Sn", "4c", 0.2518, 0.25, 0.8941]], "relaxed_in": "r²SCAN", "starting_structure": "a measured one from the Crystallography Open Database", "slab": {"atoms": 36, "thickness_A": 19.5, "surface_cell": {"a": 5.38, "b": 13.18, "gamma": 90.0}}}, "values": {"surface_energy_J_per_m2": 0.67, "ionisation_energy_eV": 3.03, "electron_affinity_eV": 2.51, "ionisation_energy_hse06_eV": 3.07, "electron_affinity_hse06_eV": 2.48, "gap_at_face_eV": 0.38, "empty_surface_states_below_conduction_bottom_eV": 0.14, "tensile_surface_stress_averaged_over_directions_N_per_m": 0.0, "outer_atoms_move_out_from_slab_middle_A": {"Sn": -0.23}}, "ground_state": {"method": "r²SCAN", "program": "dft", "energy_above_hull_meV_per_atom": 0, "magnetic_order": "none"}, "notes_on_the_results": {"notes": ["Another cut of this face gives 0.78 J/m².", "The remaining notes are on the crystal's structure and ground state.", "Learned potentials relaxed some other structures of this formula and put them higher, and DFT didn't calculate them, so one may still be lower.", "At its size, the gap in r²SCAN is typically 20 to 40% too narrow, by our tests, and can be under half the real one."]}, "run_times": {"this_property": ["The learned potential PET-OMat, first guess at the structure, which DFT may not use (12 atoms): 9 s on 4 vCPUs (AMD EPYC).", "The learned potential PET-OMat, screening and relaxations of candidate slabs, 3 runs (at most 128 atoms): from 51 s (1 face) to 4.1 min (13 faces) on 16 vCPUs (AMD EPYC), summing to 6.4 min.", "r²SCAN relaxation in a fixed cell, 11 runs (cell with vacuum): from 19 s (24 atoms, 15 k-points, 5 steps) to 62 s (36 atoms, 21 k-points, 4 steps) on 16 vCPUs (AMD EPYC), summing to 6.4 min.", "r²SCAN single point, 11 runs: from 18 s (24 atoms, 18 k-points, cell with vacuum) to 59 s (36 atoms, 24 k-points, cell with vacuum) on 16 vCPUs (AMD EPYC), summing to 5.7 min.", "r²SCAN single point, 8 runs: from 17 s (12 atoms, 72 k-points) to 54 s (24 atoms, 8 k-points, cell with vacuum) on 4 vCPUs (AMD EPYC), summing to 4.3 min.", "r²SCAN single point with band energies, 5 runs (36 atoms, cell with vacuum): from 48 s (18 k-points, bands at 18 k-points) to 84 s (55 k-points, bands at 18 k-points) on 16 vCPUs (AMD EPYC), summing to 5.2 min.", "r²SCAN single point with band energies, 2 runs (12 atoms, bands at 1 k-point): 16 s (32 k-points) and 16 s (54 k-points) on 4 vCPUs (AMD EPYC).", "HSE06 single point with band energies (12 atoms, 32 k-points, bands at 2 k-points): 21 s on 32 vCPUs (AMD EPYC).", "HSE06 single point, 5 runs (24 atoms, cell with vacuum): from 4.8 min (6 k-points) to 45 min (8 k-points) on 16 vCPUs (AMD EPYC), summing to 76 min.", "Together these used 27 vCPU-hours.", "These runs were for 5 cuts of its faces together."]}}